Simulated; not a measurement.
{"formula": "GaAl2As3", "space_group": "Cc", "property": "point defect", "of": {"defect": "Pm on Ga's site"}, "method": {"name": "r²SCAN supercell at one k-point, searched from several starting structures in PBEsol, corrected for its size, and set against HSE06's band edges, with the 4f electrons of Pm held in the core, as many as Pm³⁺ has", "program": "VASP 6.6.1, with our DFT code for the band edges and the permittivity, and pydefect 0.10.1 for the correction", "known_error": "This sort of defect wasn't checked systematically, but donors' levels deeper than 0.1 eV were 0.4 eV from measured ones on average, and anion vacancies' 0.6 eV; any level at which the 4f shell of Pm gains or loses an electron is missing, and so is any charge that needs one; formation energies were 0.5 eV off for Schottky and Frenkel pairs, nearly all in halides, and a like calculation of neutral oxygen vacancies was 0.8 eV off."}, "notes": ["The 4f electrons of Pm are held in the core, so any band edge, level or trapping that they would bring is left out.", "The remaining notes are on the crystal's structure and ground state.", "The gap in r²SCAN is typically 20 to 30% too narrow, by our tests."], "values": {"host_band_gap_eV": 2.08, "stable_charges": [0], "transition_levels": [], "formation_energy_with_fermi_level_at_valence_band_top_eV": {"+1": 2.78, "0": 2.56, "-1": 4.87, "-2": 7.43}, "formation_energy_with_fermi_level_in_mid_gap_eV": 2.56, "growth_for_these_energies": {"favours_the_defect": "most", "chemical_potentials_from_elements_at_0_K_eV": {"Pm": -3.6, "Ga": -0.91}, "in_equilibrium_with": ["solid GaAs from the Materials Project", "solid PmAs (structure by analogy)"]}}, "structure": {"cell": {"a": 6.948, "b": 12.043, "c": 6.948, "beta": 109.41}, "sites": [["Ga", "4a", 0, 0.0831, 0], ["Al", "4a", 0.0001, 0.2499, 0.4999], ["Al", "4a", 0.4993, 0.0834, 0.4999], ["As", "4a", 0.3745, 0.4166, 0.1248], ["As", "4a", 0.3749, 0.2501, 0.6251], ["As", "4a", 0.3752, 0.0834, 0.125]], "relaxed_in": "r²SCAN", "starting_structure": "a calculated one from the Alexandria database"}, "ground_state": {"method": "r²SCAN", "program": "our DFT code", "energy_above_hull_meV_per_atom": 3, "magnetic_order": "none"}, "notes_on_the_results": {"notes": ["Charges from +2 to −2 were calculated, in a supercell of 48 atoms whose images lie 10.6 Å apart. There, at one mean-value k-point, away from Γ, VASP relaxed 16 defect structures with PBEsol, and then, with r²SCAN, the best at each charge that the defect held. A relaxation stops, often at its first step in the second functional, once it is predicted to gain under 4 meV more in the first or 8 meV in the second, and that gain is counted. One that runs out of steps may have up to 50 meV left. The size correction (after Kumagai and Oba) uses a static permittivity of 11.2.", "Aligned by the mean electrostatic potential, HSE06's valence-band top lies 0.21 eV below r²SCAN's, and its conduction-band bottom 0.08 eV above r²SCAN's, whose gap is 1.79 eV with the supercell's settings. Unless it is said below, a deep level stays put while those edges move, so its depth changes by that edge's shift.", "The defect is neutral at every Fermi level, with no level in the gap. No positive state was found to be stable in the gap (though the crossing (+1/0) lies only 0.21 eV inside the valence band). No negative state was found to be stable in the gap (though the crossing (0/−1) lies only 0.23 eV inside the conduction band).", "At a charge of 0, it has 4 As at 2.77 to 2.79 Å, where Ga had 4 As at 2.46 Å.", "These energies put the crystal 3 meV per atom above its competing phases of other formulas, which is within the functional's error, so it is taken as level with them, which narrows the chemical potentials' range or fixes them.", "At a charge of +1, −1 and −2, where it isn't stable, the last carriers may be the band's own, which only so small a cell holds near the defect. An electron that might trap itself beside it wasn't sought. Only the nearest neighbours are listed, so longer bonds may be left out."]}, "run_times": {"this_property": ["Our DFT code, r²SCAN single point (12 atoms, 36 k-points): 12 s on 4 vCPUs (AMD EPYC).", "Our DFT code, HSE06 single point with band energies (12 atoms, 36 k-points, bands at 1 k-point): 69 s on 16 vCPUs (AMD EPYC).", "Our DFT code, r²SCAN single point with band energies (12 atoms, 80 k-points, bands at 4 k-points): 15 s on 4 vCPUs (AMD EPYC).", "Our DFT code, r²SCAN DFPT Γ-point phonons, permittivity and Born charges with their ground state (12 atoms, 4×4×4 k-mesh, 6×6×6 k-mesh for the density and further k-points of its own for the field's response): 83 s on 16 vCPUs (AMD EPYC).", "pydefect, finite-size charge corrections, 19 runs: 2 to 3 s each on 4 vCPUs, summing to 39 s.", "Its runs, timed or not, include those on the perfect crystal, and any on an element, but not those behind its hull of competing phases."]}}